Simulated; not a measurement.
{"series": "on several surfaces: first MoCl₅ binds at X–H and loses Cl as HCl; and in this step N₂H₄ replaces the grafted group's Cl with NHNH₂, releasing HCl", "what_changes": "the surface", "about": "These values are gathered from the members' own records, and the series may have further members that aren't given here. A pair of members is compared in the methods that have both. The methods disagree on it if two put it in opposite orders, each by more than any stated margin, and it's otherwise too close to tell if one is within that margin. Signs are counted likewise. A percentage is null where the mean size is within the margin. Agreement between methods doesn't show that they're right.", "quantities": [{"quantity": "the adsorption energy, in eV", "methods_and_checks": [{"for": ["α-cristobalite SiO₂(101) with 4.9 single silanols per nm²"], "about": "Plane-wave PAW DFT on slabs in the DFT code, with no zero-point terms. A learned potential proposed the structures, r²SCAN+rVV10 converged them, and any other method is a single point on those. This sort of step missed our check against measurements. Against 4 measured apparent activation energies, of silanes with silica's OH and of water with Al–CH₃, with zero-point terms added, r²SCAN+rVV10 was off by 0.27 eV on average (31% of their mean size), and too low in 2. On the same structures the error was 0.26 eV (30%) in HSE06-D3(BJ), 0.28 eV (33%) in rev-vdW-DF2, 0.48 eV (56%) in RPBE. Of 5 differences over 0.3 eV between those cases, r²SCAN+rVV10 had the right sign in 3, and was off by 0.45 eV (55%) on average. One reference was measured in supercritical CO₂, and one is our slope through two measured rates. No barrier of a metal precursor, or on a nitride, was checked. As a rough test of energies, one molecule's ligand exchanges in r²SCAN+rVV10 released this share of a whole cycle's measured heat, which includes the film's condensation: 72% for Al₂O₃. RPBE has no dispersion term, so can put a state that dispersion binds, as it does a large adsorbed molecule, far too high. The methods' agreement is therefore also counted without it. A value “on a cluster” is a hybrid's on the slab, corrected to the named method on a cluster that is cut from it, and so isn't independent of that hybrid's."}, {"for": ["β-Si₃N₄(0001) with 6.0 NH₂ and 6.0 NH per nm²"], "about": "Plane-wave PAW DFT on slabs in the DFT code, with no zero-point terms. A learned potential proposed the structures, r²SCAN+rVV10 converged them, and any other method is a single point on those. This sort of step missed our check against measurements. Against 4 measured apparent activation energies, of silanes with silica's OH and of water with Al–CH₃, with zero-point terms added, r²SCAN+rVV10 was off by 0.27 eV on average (31% of their mean size), and too low in 2. On the same structures the error was 0.26 eV (30%) in HSE06-D3(BJ), 0.28 eV (33%) in rev-vdW-DF2, 0.48 eV (56%) in RPBE. Of 5 differences over 0.3 eV between those cases, r²SCAN+rVV10 had the right sign in 3, and was off by 0.45 eV (55%) on average. One reference was measured in supercritical CO₂, and one is our slope through two measured rates. No barrier of a metal precursor, or on a nitride, was checked. As a rough test of energies, one molecule's ligand exchanges in r²SCAN+rVV10 released this share of a whole cycle's measured heat, which includes the film's condensation: 72% for Al₂O₃. RPBE has no dispersion term, so can put a state that dispersion binds, as it does a large adsorbed molecule, far too high. The methods' agreement is therefore also counted without it."}], "members": [{"member": "α-cristobalite SiO₂(101) with 4.9 single silanols per nm²", "note": "Its own record lists a doubt.", "r²SCAN+rVV10": -1.81, "CCSD(T) on a cluster": -1.73, "HSE06-D3(BJ)": -1.67, "rev-vdW-DF2": -1.66, "RPBE": -0.78, "ωB97M-V on a cluster": -1.67}, {"member": "β-Si₃N₄(0001) with 6.0 NH₂ and 6.0 NH per nm²", "note": "Its own record lists a doubt.", "r²SCAN+rVV10": -1.04, "HSE06-D3(BJ)": -0.93, "rev-vdW-DF2": -0.93, "RPBE": -0.37, "ωB97M-V": -0.99}], "agreement": {"margin": 0.03, "all methods but CCSD(T) on a cluster and RPBE and ωB97M-V on a cluster": {"on_each_member's_sign": {"agree": 2, "disagree": 0}, "on_each_pair's_order": {"agree": 1, "disagree": 0}}, "all methods": {"on_each_member's_sign": {"agree": 2, "disagree": 0}, "on_each_pair's_order": {"agree": 1, "disagree": 0}}, "HSE06-D3(BJ) against r²SCAN+rVV10": {"on_each_member's_sign": {"agree": 2, "disagree": 0}, "on_each_pair's_order": {"agree": 1, "disagree": 0}, "mean_difference": 0.125, "mean_absolute_difference_as_percent_of_the_mean_size": 8.8, "mean_absolute_difference_in_changes_between_members_as_percent_of_their_mean_size": 3.9}, "rev-vdW-DF2 against r²SCAN+rVV10": {"on_each_member's_sign": {"agree": 2, "disagree": 0}, "on_each_pair's_order": {"agree": 1, "disagree": 0}, "mean_difference": 0.13, "mean_absolute_difference_as_percent_of_the_mean_size": 9.1, "mean_absolute_difference_in_changes_between_members_as_percent_of_their_mean_size": 5.2}, "RPBE against r²SCAN+rVV10": {"on_each_member's_sign": {"agree": 2, "disagree": 0}, "on_each_pair's_order": {"agree": 1, "disagree": 0}, "mean_difference": 0.85, "mean_absolute_difference_as_percent_of_the_mean_size": 59.6, "mean_absolute_difference_in_changes_between_members_as_percent_of_their_mean_size": 46.8}}}, {"quantity": "the reaction energy, in eV", "methods_and_checks": [{"for": ["α-cristobalite SiO₂(101) with 4.9 single silanols per nm²"], "about": "Plane-wave PAW DFT on slabs in the DFT code, with no zero-point terms. A learned potential proposed the structures, r²SCAN+rVV10 converged them, and any other method is a single point on those. This sort of step missed our check against measurements. Against 4 measured apparent activation energies, of silanes with silica's OH and of water with Al–CH₃, with zero-point terms added, r²SCAN+rVV10 was off by 0.27 eV on average (31% of their mean size), and too low in 2. On the same structures the error was 0.26 eV (30%) in HSE06-D3(BJ), 0.28 eV (33%) in rev-vdW-DF2, 0.48 eV (56%) in RPBE. Of 5 differences over 0.3 eV between those cases, r²SCAN+rVV10 had the right sign in 3, and was off by 0.45 eV (55%) on average. One reference was measured in supercritical CO₂, and one is our slope through two measured rates. No barrier of a metal precursor, or on a nitride, was checked. As a rough test of energies, one molecule's ligand exchanges in r²SCAN+rVV10 released this share of a whole cycle's measured heat, which includes the film's condensation: 72% for Al₂O₃. RPBE has no dispersion term, so can put a state that dispersion binds, as it does a large adsorbed molecule, far too high. The methods' agreement is therefore also counted without it. A value “on a cluster” is a hybrid's on the slab, corrected to the named method on a cluster that is cut from it, and so isn't independent of that hybrid's."}, {"for": ["β-Si₃N₄(0001) with 6.0 NH₂ and 6.0 NH per nm²"], "about": "Plane-wave PAW DFT on slabs in the DFT code, with no zero-point terms. A learned potential proposed the structures, r²SCAN+rVV10 converged them, and any other method is a single point on those. This sort of step missed our check against measurements. Against 4 measured apparent activation energies, of silanes with silica's OH and of water with Al–CH₃, with zero-point terms added, r²SCAN+rVV10 was off by 0.27 eV on average (31% of their mean size), and too low in 2. On the same structures the error was 0.26 eV (30%) in HSE06-D3(BJ), 0.28 eV (33%) in rev-vdW-DF2, 0.48 eV (56%) in RPBE. Of 5 differences over 0.3 eV between those cases, r²SCAN+rVV10 had the right sign in 3, and was off by 0.45 eV (55%) on average. One reference was measured in supercritical CO₂, and one is our slope through two measured rates. No barrier of a metal precursor, or on a nitride, was checked. As a rough test of energies, one molecule's ligand exchanges in r²SCAN+rVV10 released this share of a whole cycle's measured heat, which includes the film's condensation: 72% for Al₂O₃. RPBE has no dispersion term, so can put a state that dispersion binds, as it does a large adsorbed molecule, far too high. The methods' agreement is therefore also counted without it."}], "members": [{"member": "α-cristobalite SiO₂(101) with 4.9 single silanols per nm²", "note": "Its own record lists a doubt.", "r²SCAN+rVV10": -0.82, "HSE06-D3(BJ)": -0.8, "rev-vdW-DF2": -0.76, "RPBE": -0.42}, {"member": "β-Si₃N₄(0001) with 6.0 NH₂ and 6.0 NH per nm²", "note": "Its own record lists a doubt.", "r²SCAN+rVV10": 0.41, "HSE06-D3(BJ)": 0.49, "rev-vdW-DF2": 0.36, "RPBE": 0.51, "ωB97M-V": 0.54}], "agreement": {"margin": 0.03, "all methods but RPBE": {"on_each_member's_sign": {"agree": 2, "disagree": 0}, "on_each_pair's_order": {"agree": 1, "disagree": 0}}, "all methods": {"on_each_member's_sign": {"agree": 2, "disagree": 0}, "on_each_pair's_order": {"agree": 1, "disagree": 0}}, "HSE06-D3(BJ) against r²SCAN+rVV10": {"on_each_member's_sign": {"agree": 2, "disagree": 0}, "on_each_pair's_order": {"agree": 1, "disagree": 0}, "mean_difference": 0.05, "mean_absolute_difference_as_percent_of_the_mean_size": 8.1, "mean_absolute_difference_in_changes_between_members_as_percent_of_their_mean_size": 4.9}, "rev-vdW-DF2 against r²SCAN+rVV10": {"on_each_member's_sign": {"agree": 2, "disagree": 0}, "on_each_pair's_order": {"agree": 1, "disagree": 0}, "mean_difference": 0.005, "mean_absolute_difference_as_percent_of_the_mean_size": 8.9, "mean_absolute_difference_in_changes_between_members_as_percent_of_their_mean_size": 8.9}, "RPBE against r²SCAN+rVV10": {"on_each_member's_sign": {"agree": 2, "disagree": 0}, "on_each_pair's_order": {"agree": 1, "disagree": 0}, "mean_difference": 0.25, "mean_absolute_difference_as_percent_of_the_mean_size": 40.7, "mean_absolute_difference_in_changes_between_members_as_percent_of_their_mean_size": 24.4}}}]}